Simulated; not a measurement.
{"formula": "Cm2TeS2", "space_group": "P-3m1", "property": "refractive index and optical absorption", "method": {"name": "r²SCAN+rVV10 by independent particles, moved to HSE06's gap, without excitons, local fields, phonons or spin–orbit coupling", "program": "dft", "known_error": "We have no test on magnets, and in our tests on 54 other crystals with direct gaps over 1.2 eV, it missed the refractive index measured below the gap by 3% on average."}, "notes": ["In a magnet one shift for all transitions is crude, and those within an ion's own shell, which colour many such crystals, are missing. If p, d or f levels of Cm and Te form a band edge, spin–orbit coupling mixes them, which can brighten a weak or forbidden transition, though not one that parity forbids, and can shrink the spread between polarisations. r²SCAN+rVV10 misplaces the f levels of Cm, so the transitions from or to them are unreliable.", "Spin–orbit coupling, which is left out, narrows the band gap by an estimated 0.20 eV, and may move the onsets by as much.", "The onsets share the error of HSE06's gap. We have no test on such magnets, and in our tests on four magnetic dioxides of actinides HSE06 missed the measured gap by 0.3 eV on average.", "The remaining notes are on the crystal's structure and ground state.", "Rough estimates, from structures that learned potentials relaxed, put some other structures of this formula higher, and DFT didn't calculate them.", "Nearly all the compounds of Cm from which the hull is built are copies of like elements' compounds, so a missing competing phase is likelier than usual.", "The gap in r²SCAN+rVV10 is typically 20 to 30% too narrow, by our tests.", "With spin–orbit coupling a gap in r²SCAN+rVV10 is usually too narrow, so it needn't be nearer the real one than the gap without.", "r²SCAN+rVV10 can choose the wrong magnetic order, or give one to a crystal that really has none."], "caution": "Some of these results are doubtful; see the notes after them.", "structure": {"cell": {"a": 4.557, "c": 7.66}, "sites": [["Cm", "2d", "1/3", "2/3", 0.2664], ["Te", "1a", 0, 0, 0], ["S", "2d", "1/3", "2/3", 0.6346]], "relaxed_in": "r²SCAN+rVV10", "starting_structure": "a guess, made by putting other elements into another crystal's structure, with its cell estimated from like compounds, by learned potentials and a fit to DFT's volumes"}, "values": {"refractive_index_at_long_wavelengths": 2.76, "electronic_permittivity": 7.61, "refractive_index_at_589_nm": 3.03, "refractive_index_at_589_nm_by_polarisation": {"across c": 3.05, "along c": 3.0}, "birefringence_at_long_wavelengths": 0.031, "birefringence_at_589_nm": 0.055, "abbe_number": null, "onset_of_direct_absorption_at_1_per_μm_eV": 2.72, "onset_above_band_gap_eV": 0.31, "onset_of_direct_absorption_at_10_per_μm_eV": 2.98, "direct_absorption_at_589_nm_per_μm": 0, "efficiency_of_an_ideal_solar_cell_0.5_μm_thick_by_direct_absorption_percent": 8.4}, "ground_state": {"method": "r²SCAN+rVV10", "program": "dft", "energy_above_hull_meV_per_atom": 0, "magnetic_order": "antiferromagnetic"}, "notes_on_the_results": {"notes": ["Every transition is moved up by 0.42 eV, which makes the least direct gap 2.45 eV, as in HSE06. The band gap in HSE06 is 2.41 eV, and without phonons nothing is absorbed between the two.", "The transition across r²SCAN+rVV10's least direct gap is forbidden or nearly so: its Kane energy 2|p|²/m is under 0.01 eV. The first transition at that point whose mean Kane energy is 1 eV or more lies 0.32 eV higher.", "Some polarisation reaches 1 per μm at 2.63 eV, and at 2.80 eV all of them do, a spread of 0.17 eV. By axis, it is first reached at 2.69 eV across c and 2.78 eV along c.", "Up to 9 eV, the mean ε₂, smoothed by 0.1 eV, has peaks of 9.7 at 4.0 eV and 11 at 6.1 eV.", "The mean index rises by 0.3101 from 656 to 486 nm, for an Abbe number of 6.6, which doesn't count, since the crystal absorbs at or near those wavelengths.", "Sunlight (AM1.5G) offers 7.3 mA/cm² above the band gap of 2.41 eV, of which a film 500 nm thick on a mirror, with no reflection at its front, absorbs 4.4. With only the radiative loss of a perfect absorber with that gap, a film's efficiency would be 8.4%.", "The order of its spins splits polarisations that the given structure makes alike, so the spread of the onsets is unsure, and the birefringence may owe something to that order."]}, "run_times": {"this_property": ["HSE06 single point with band energies (10 atoms, 45 k-points, bands at 8 k-points, spin-polarised): 6.9 min on 16 vCPUs (Intel Xeon).", "r²SCAN+rVV10 single point with independent-particle optics, 2 runs (10 atoms, 160 k-points, spin-polarised): 42 s (1 k-point for the optics, 67 empty bands) and 13 min (98 empty bands, k·p interpolation between the k-points) on 16 vCPUs (Intel Xeon).", "Together these used 5.5 vCPU-hours."]}}